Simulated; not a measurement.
{"formula": "Mn3In2F8", "space_group": "C2/m", "property": "effective masses", "method": {"name": "r²SCAN+U+rVV10 without spin–orbit coupling or phonons, as the bare bands' conductivity masses, averaged over each edge's carriers at 300 K", "program": "The DFT code and BoltzTraP2 26.3.1"}, "notes": ["The layers lie in the bc plane.", "A carrier's mass is the harmonic mean over directions.", "The distance to the next band is the least at one k-point, among the states within 0.1 eV of the edge.", "The masses are averaged over magnetic domains.", "Spin–orbit coupling on its heavy atoms can change the masses markedly.", "The moments are held in their order, which a real crystal may have lost at 300 K. Another order, even of nearly the same energy, can halve or double a heavy mass.", "These masses can depend strongly on the U, and with the same U two codes differed by a quarter in one of our tests. Real carriers in such a crystal may hop as small polarons, which are left out.", "The remaining notes are on the crystal's structure and ground state.", "In our tests on five chlorides and bromides, the gap in r²SCAN with a U was up to 1.5 eV too narrow. We have tested no fluoride, whose gap may be several eV too narrow.", "r²SCAN+U+rVV10 can choose the wrong magnetic order, or give one to a crystal that really has none."], "caution": "Some of these results are doubtful; see the notes after them.", "structure": {"cell": {"a": 13.932, "b": 6.368, "c": 5.527, "beta": 108.97}, "sites": [["Mn", "2a", 0, 0, 0], ["Mn", "4h", 0, 0.2587, 0.5], ["In", "4i", 0.3064, 0, 0.8455], ["F", "4i", 0.0775, 0, 0.3972], ["F", "4i", 0.4095, 0, 0.5707], ["F", "8j", 0.0812, 0.2463, 0.8957]], "relaxed_in": "r²SCAN+U+rVV10 (U = 1.7 eV on Mn)", "starting_structure": "a calculated one from the Alexandria database"}, "values": {"electron_mass_mₑ": 1.1, "electron_masses_by_direction_mₑ": {"at 2° from c": 0.63, "along b": 1.2, "at 2° from the normal to the bc plane": 3.4}, "electron_mass_within_layers_mₑ": 0.83, "electron_density_of_states_mass_mₑ": 2.1, "effective_density_of_conduction_states_at_300_K_per_cm3": 7.9e+19, "distance_to_the_next_conduction_band_of_its_spin_eV": 0.01, "hole_mass_mₑ": 3.9, "hole_masses_by_direction_mₑ": {"at 19° from a": 2.4, "at 19° from the normal to the ab plane": 4.8, "along b": 6.9}, "hole_mass_within_layers_mₑ": 4.6, "hole_density_of_states_mass_mₑ": 5.3, "effective_density_of_valence_states_at_300_K_per_cm3": 3.1e+20, "distance_to_the_next_valence_band_of_its_spin_eV": 0.08}, "ground_state": {"method": "r²SCAN+U+rVV10", "program": "dft", "energy_above_hull_meV_per_atom": 88, "magnetic_order": "antiferromagnetic", "kind_of_order_is_decided_in_this_method": false}, "notes_on_the_results": {"notes": ["The magnetic cell is twice as large as the crystal's primitive cell. That folds the bands, so the next band can be the same one, brought from another wavevector.", "The remaining notes are on the crystal's structure and ground state.", "The magnetic order is undecided, since the lowest states are too close to rank with confidence.", "The gap depends on the order: in r²SCAN+U+rVV10 and on the same k-points, another state, with a net moment of 15.0 μB per formula unit, has a gap that is 0.15 eV narrower."], "on_the_method": {"known_error": "We have no test on magnets or on bands as narrow as its holes', whose masses depend strongly on the functional and the U, and whose real carriers often hop as small polarons."}}, "run_times": {"this_property": ["r²SCAN+U+rVV10 single point with band energies, 6 runs (26 atoms, 120 k-points, spin-polarised): from 26 s (bands at 1 k-point) to 5.0 min (bands at 298 k-points) on 16 vCPUs, summing to 14 min.", "BoltzTraP2, band interpolation and Boltzmann transport (26 atoms, 16 bands, 590 irreducible k-points): 9 s on 4 vCPUs (AMD EPYC).", "Together these used 3.7 vCPU-hours."]}}